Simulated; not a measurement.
{"formula": "Zr3CoGa3", "space_group": "C2/m", "property": "Bader charges", "method": {"name": "r²SCAN, with Bader's analysis of the density", "program": "our DFT code", "known_error": "In our tests on over 100 crystals, our DFT code's and VASP's mean charges of an element differed by 0.01 e in the median, and by about 0.3 e at most, in perchlorates, where our DFT code's match a calculation with all the electrons."}, "notes": ["Sites are numbered by element in the order of the structure's list, and are given only where an element's atoms differ by 0.05 e or more.", "A Bader charge is not an oxidation state: in a salt it's usually smaller, and in an alloy it also counts how the atoms share the space.", "Our own script averages the atoms' charges, and gives any maximum of the density on a bond between two like atoms of a non-metal or metalloid to those atoms.", "Electrons between the atoms, as in an electride, count as an atom's unless the density has a maximum there.", "The remaining notes are on the crystal's structure and ground state.", "r²SCAN puts the magnetic metals Cr, Fe and Co too low in energy beside many of their compounds, so one that has been made can seem unstable, most of all where that element is among its competing phases.", "r²SCAN can give a metal moments that are too large, or that the real one lacks, and can choose the wrong order."], "caution": "The crystal's structure or ground state is in some doubt; see the notes after the results.", "structure": {"cell": {"a": 10.158, "b": 3.972, "c": 13.235, "beta": 110.25}, "sites": [["Zr", "4i", 0.0367, 0, 0.382], ["Zr", "4i", 0.1059, 0, 0.9206], ["Zr", "4i", 0.2431, 0, 0.2265], ["Co", "4i", 0.2649, 0, 0.5917], ["Ga", "4i", 0.3671, 0, 0.4493], ["Ga", "4i", 0.3828, 0, 0.9253], ["Ga", "4i", 0.4659, 0, 0.7652]], "relaxed_in": "r²SCAN", "starting_structure": "a calculated one from the Alexandria database"}, "values": {"mean_charges_e": {"Zr": 1.4, "Co": -0.72, "Ga": -1.16}, "charges_of_unlike_sites_e": {"Zr1": 1.48, "Zr2": 1.34, "Zr3": 1.38, "Ga1": -0.74, "Ga2": -1.41, "Ga3": -1.34}, "mean_basin_volumes_Å3": {"Zr": 16.1, "Co": 15.7, "Ga": 20.5}}, "ground_state": {"method": "r²SCAN", "program": "our DFT code", "energy_above_hull_meV_per_atom": 38, "magnetic_order": "antiferromagnetic"}, "notes_on_the_results": {"notes": ["The remaining notes are on the crystal's structure and ground state.", "In its magnetic order, a distortion shifts atoms by up to 0.01 Å, which is averaged out in the structure that is given."]}, "run_times": {"this_property": ["Our DFT code, r²SCAN single point with Bader charges (56 atoms, 100 k-points, spin-polarised): 11 min on 16 vCPUs (AMD EPYC)."]}}